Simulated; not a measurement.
{"formula": "ZnV2O6", "space_group": "C2/m", "property": "point defect", "of": {"defect": "Mo on V's site"}, "method": {"name": "DD-RSH-CAM supercell at one k-point, with the atoms relaxed from where r²SCAN left them after a search in PBEsol, and corrected for its size, with r²SCAN's changes of energy in a larger supercell of 144 atoms", "program": "Our DFT code for the hybrid's energies, with VASP 6.6.1 for the search and the defect's orbitals, our DFT code for the band gap and the permittivities, and pydefect 0.10.1 for the correction", "known_error": "Seventeen donors' levels were 0.19 eV from measured ones on average, but the six deeper than 0.1 eV were 0.4 off and the worst 1.7; those tests had no larger supercell and no relaxation in the hybrid. Those checks against measurement, and any on this hybrid's levels in the notes, took its energies from VASP, and weren't repeated with our DFT code's, which are used here."}, "notes": ["Charges from +1 to −1 were calculated, in a supercell of 72 atoms whose images lie 9.6 Å apart. There, at one mean-value k-point, away from Γ, VASP relaxed eleven defect structures with PBEsol, and then, with r²SCAN, the best at each charge that the defect held. A relaxation stops, often at its first step in the second functional, once it is predicted to gain under 4 meV more in the first or 8 meV in the second, and that gain is counted. One that runs out of steps may have up to 50 meV left. The size correction (after Kumagai and Oba) uses a static permittivity of 10 to 27 by axis.", "Only the nearest neighbours are listed, so longer bonds may be left out.", "The remaining notes are on the crystal's structure and ground state.", "A measured crystal that otherwise matches it is reported with a distortion to a lower symmetry, which the calculated one lacks.", "In our tests on thirteen oxides of pentavalent V, the gap in r²SCAN was from 13% narrower than the measured one to 30% wider, and more often wider."], "values": {"host_band_gap_eV": 5.36, "stable_charges": [1, 0], "further_charges_may_be_stable": true, "transition_levels": [{"charges": "+1/0", "above_valence_band_eV": 3.09, "below_conduction_band_eV": 2.27}], "capture_of_a_carrier": {"charge_before": 0, "captures": "hole", "zero_phonon_line_eV": 3.09, "relaxation_energy_eV": 1.19, "mean_phonon_energy_meV": 83, "huang_rhys_factor": null, "classical_barrier_to_nonradiative_capture_eV": 0.76, "emission_peak_if_radiative_eV": 1.9, "emission_width_at_300_K_eV": 0.77}}, "structure": {"cell": {"a": 9.265, "b": 3.478, "c": 6.632, "beta": 110.34}, "sites": [["Zn", "2a", 0, 0, 0], ["V", "4i", 0.1958, 0, 0.6607], ["O", "4i", 0.0379, 0, 0.7276], ["O", "4i", 0.3059, 0, 0.4325], ["O", "4i", 0.3458, 0, 0.8888]], "relaxed_in": "r²SCAN", "starting_structure": "a calculated one from the Materials Project"}, "ground_state": {"method": "r²SCAN", "program": "our DFT code", "energy_above_hull_meV_per_atom": 4, "magnetic_order": "none"}, "notes_on_the_results": {"notes": ["VASP then relaxed the perfect cell and four of the defect's structures in DD-RSH-CAM, on the same lattice. The perfect cell's atoms moved by up to 0.13 Å, which gained 2.31 eV, and the defect's structures were given the same moves beforehand. The valence-band top is the perfect cell's highest level, moved by r²SCAN's step from its k-point to the true top. The gap of 5.36 eV is DD-RSH-CAM's by our DFT code on r²SCAN's structure, plus the 0.49 eV by which relaxing widened it at the cell's k-point. DD-RSH-CAM's share of exact exchange falls from 100% at short range to 19% at long range, which is the inverse of the crystal's electronic permittivity, and is half way between at 0.3 Å. Where a band edge is made of d levels whose shell isn't full, DD-RSH-CAM's gap can be far too wide: by 1 to 3 eV in the monoxides from MnO to NiO (Liu et al., 2020, J. Phys.: Condens. Matter 32, 015502). In our tests it is 0.7 eV too wide in TiO₂, whose shell is empty, and in LiCoO₂, whose cobalt has no moment, it is 6.5 eV where HSE06 gives 4.2. Our DFT code then relaxed each of VASP's DD-RSH-CAM supercells further, with its own PAW files, starting from VASP's spins, and sought no other spin. The hybrid's structures, energies and forces, the potentials for its size corrections and the perfect cell's moves, gain and levels are all our DFT code's. VASP's runs give only the shapes and heights of the defect's orbitals, which decide whether a state counts, and the atoms' shares of the spin.", "With r²SCAN, VASP also relaxed the states that are stable or nearly so in a larger supercell, of 144 atoms whose images lie 12.6 Å apart, and corrected them likewise. That changed their energies by +0.01 eV at +1 and 0.00 eV at 0. DD-RSH-CAM wasn't run in that cell, and its energies at those charges are given the same changes.", "As the Fermi level rises through the gap, the defect's charge goes from +1 to 0. (+1/0) lies 3.09 eV above the valence-band top and 2.27 eV below the conduction-band bottom. No negative state was found to be stable in the gap (but no starting structure put a second electron into the first one's distortion).", "Counting from the valence-band top, the study from r²SCAN's energies, in HSE06's gap of 3.8 eV, has (+1/0) at 3.18 eV. That puts (+1/0) 0.64 eV below HSE06's conduction-band bottom. That study's energy at a charge of 0 isn't plain r²SCAN's, whose self-interaction tends to spread a carrier. The trapped electron's energy is taken from its orbital, as calculated in the same structure without that carrier. That study's figures are by VASP.", "At a charge of +1, it has 4 O at 1.70 to 1.85 Å, where V had 4 O at 1.61 to 1.83 Å. At a charge of 0, with one unpaired electron and 89% of the atoms' spin on one V, it has 4 O at 1.69 to 1.87 Å, where V had 4 O at 1.61 to 1.83 Å.", "At a charge of −1 the run of a structure that isn't among the stable ones in r²SCAN didn't finish soundly, and is left out.", "With self-interaction taken out, the study in r²SCAN traps an electron 0.64 eV from the conduction-band bottom, at a charge of 0. Methods can differ by half an eV or more on such a carrier, even on one structure.", "At a charge of 0 the defect can capture a hole from the valence-band top, which frees 3.09 eV. The atoms then move, and give 1.19 eV to phonons, so the emission peaks at 1.90 eV. Of that relaxation, 0.25 eV is the correction for the cell's size, mostly for the ions' polarisation beyond it. The motion and its forces are only those within the cell. By the forces that set off that motion, the phonons' mean energy is 83 meV, and so the Huang–Rhys factor is 14. That makes the band 0.74 eV wide at half its height in the cold, and 0.77 eV at 300 K. The two states' parabolas cross 0.76 eV up, which is the classical barrier to capture without light. Any error in DD-RSH-CAM's gap passes into these energies. Stiff modes rule the phonons' mean energy, and far softer ones may rule the atoms' motion, so that Huang–Rhys factor can't be trusted. This hybrid's light wasn't checked against measurement.", "Where Mo has a partly filled d or f shell, its levels are less sure, since its starting structures and spins are r²SCAN's, and a hybrid too can misplace such a shell. At a charge of −1 the extra electrons spread widely from each of the search's usual starting structures that settled in PBEsol, whose conduction band lies too low. So four distorted starting structures were relaxed again at a k-point where that band lies 0.10 eV higher. None gave a settled structure with those electrons localised in the gap. A DX centre isn't ruled out."]}, "run_times": {"this_property": ["Our DFT code, r²SCAN DFPT permittivity and Born charges with their ground state (9 atoms, 144 k-points, further k-points of its own for the field's response): 7 s on 16 vCPUs (AMD EPYC).", "Our DFT code, RPA@r²SCAN dielectric matrix at one q-point with its ground state (9 atoms, 9 k-points, 899 empty bands, 150 eV screening cutoff): 14 s on 16 vCPUs (AMD EPYC).", "Our DFT code, DD-RSH-CAM single point (9 atoms, 108 k-points): 35 s on 16 vCPUs (AMD EPYC).", "Our DFT code, DD-RSH-CAM's screened stand-in single point with band energies (9 atoms, 108 k-points, bands at 6 k-points): 62 s on 16 vCPUs (AMD EPYC).", "Our DFT code, r²SCAN single point (9 atoms, 108 k-points): 6 s on 4 vCPUs (AMD EPYC).", "Our DFT code, HSE06 single point with band energies (9 atoms, 108 k-points, bands at 6 k-points): 59 s on 16 vCPUs (AMD EPYC).", "Our DFT code, r²SCAN single point with band energies (9 atoms, 240 k-points, bands at 4 k-points): 9 s on 4 vCPUs (AMD EPYC).", "Our DFT code, r²SCAN DFPT Γ-point phonons, permittivity and Born charges with their ground state (9 atoms, 144 k-points, further k-points of its own for the field's response): 16 s on 16 vCPUs (AMD EPYC).", "pydefect, finite-size charge corrections, 22 runs: 2 to 3 s each on 4 vCPUs, summing to 51 s.", "pydefect, finite-size charge corrections, 2 runs: 3 s each on 16 vCPUs (AMD EPYC).", "Our DFT code, DD-RSH-CAM single point of a supercell, 2 runs (72 atoms, 1 k-point): 67 s to 2.6 min each on 16 vCPUs (Intel Xeon).", "Our DFT code, DD-RSH-CAM further relaxation of a supercell's atoms, 5 runs (72 atoms, 1 k-point): from 3.9 min (6 steps) to 44 min (spin-polarised, 7 steps) on 16 vCPUs (Intel Xeon), summing to 1.7 h.", "Its runs, timed or not, include those on the perfect crystal, and the semilocal search for the defect's structures."]}}